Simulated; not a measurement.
{"formula": "SmRh2", "space_group": "Fd-3m", "property": "a structure, formation energy and energy above competing phases from up to four learned potentials", "method": {"name": "a look by learned potentials, starting from the crystal as relaxed in r²SCAN", "program": "UPET 0.3.1; MACE 0.3.16; ASE 3.30", "run_in": "the learned potential PET-OMat", "as_run": ["Learned potentials relaxed the crystal again, with its symmetry kept, so the structure and all values here come from their relaxations and not from DFT's. They give no moments and no gap. This is PET-OMat's structure."], "in_general": "Up to four learned potentials, and not DFT, relax the crystal, its elements and its likeliest competing phases: PET-MAD 1.6 and PET-OMATPES, which learned r²SCAN, and PET-OMat and MACE-MPA-0, which learned PBE. The first that suits it gives the values. None has dispersion or tells magnetic orders apart. For nine in ten dense, nonmagnetic crystals, volume was within 1% of r²SCAN's, and energy above competing phases within 25 meV per atom. ASE relaxes each structure, and our own scripts compare their energies. A gas is taken as a solid, with a fixed correction to r²SCAN's gas in the potentials that learned that functional.", "caveats": ["PET-OMat learned PBE, so this tool's usual accuracy against r²SCAN doesn't hold here. In our tests its volumes were typically 2% larger than r²SCAN's, and its formation energies up to 0.3 eV per atom higher, though most of that cancelled in the energy above competing phases.", "Our PAW files hold the 4f electrons of Sm in the core, as those of a trivalent ion, so its 4f moments and levels are left out unless a method treats that shell by name."]}, "notes": ["potential | learned from | space group | volume (Å³ per atom) | formation energy (eV per atom) | height above the lowest mixture (meV per atom)", "PET-MAD is left out, since it didn't learn Sm soundly. PET-OMATPES is left out, since it learned Sm with 4f in the valence, where our DFT holds it in the core.", "PET-OMat learned PBE, so this tool's usual accuracy against r²SCAN doesn't hold here. In our tests its volumes were typically 2% larger than r²SCAN's, and its formation energies up to 0.3 eV per atom higher, though most of that cancelled in the energy above competing phases.", "Fixed settings of the potentials' relaxations of a crystal and its competing phases, unless a run says otherwise: BFGS moves the atoms and the cell together, in steps of up to 0.15 Å, until the forces are under 0.003 eV/Å or ten energies in a row lie within 0.04 meV per atom. It stops after 300 steps, or fewer in a cell of over 20 atoms, and has then settled only if its energy moved by under 2 meV per atom in the last fifth of those steps."], "structure": {"origin_choice": 2, "cell": {"a": 7.554}, "sites": [["Sm", "8a", 0.125, 0.125, 0.125], ["Rh", "16d", 0.5, 0.5, 0.5]], "relaxed_in": "r²SCAN", "starting_structure": "a measured one from the Crystallography Open Database"}, "values": {"volume_in_a_learned_potential_at_its_own_relaxed_structure_in_Å³_per_atom": 18.36, "formation_energy_in_a_learned_potential_at_its_own_relaxed_structures_in_eV_per_atom": -0.685, "energy_above_competing_phases_in_a_learned_potential_at_its_own_relaxed_structures_in_meV_per_atom": -101}, "notes_on_the_results": {"notes": ["Learned potentials relaxed the crystal again, with its symmetry kept, so the structure and all values here come from their relaxations and not from DFT's. They give no moments and no gap. This is PET-OMat's structure.", "Relaxed SmRh₂: space group Fd-3m, 6 atoms in the primitive cell, 18.36 Å³ per atom, 10.74 g/cm³", "{\"group\": \"Fd-3m\", \"origin\": 2, \"cell\": {\"a\": 7.609}, \"sites\": [[\"Sm\", \"8a\", 0.125, 0.125, 0.125], [\"Rh\", \"16d\", 0.5, 0.5, 0.5]]}", "Neighbours: Sm has 12 Rh at 3.15 Å and 4 Sm at 3.29 Å. Rh has 6 Rh at 2.69 Å and 6 Sm at 3.15 Å [icosahedron].", "PET-OMat | PBE | Fd-3m | 18.36 | −0.685 | −101", "MACE-MPA-0 | PBE | Fd-3m | 18.65 | −0.702 | −94", "Each potential's energies are on its own scale. It relaxed the elements too, and the listed phases that were likeliest to compete: 5 compounds of other formulas. In PET-OMat the energy above these competing phases is −101 meV per atom, which is the height above the mixture.", "In PET-OMat, the lowest mixture is 67% SmRh₃ (from the Materials Project, space group P6_3/mmc) and 33% SmRh (structure by analogy, space group Cmcm), by atoms. In MACE-MPA-0, it is 67% SmRh₃ (structure by analogy, space group R-3m) and 33% SmRh (structure by analogy, space group Cmcm), by atoms.", "Relaxing the crystal took 3 steps in PET-OMat and 3 steps in MACE-MPA-0."]}, "run_times": {"this_calculation": ["The learned potentials MACE-MPA-0 and PET-OMat, relaxation in each, 9 runs: from 9 s (6 atoms) to 19 s (24 atoms) on 4 vCPUs (AMD EPYC), summing to 2.0 min.", "The learned potentials MACE-MPA-0, PET-MAD, PET-OMat and PET-OMATPES, relaxation in each (1 atom): 22 s on 4 vCPUs (AMD EPYC).", "Together these used 9.4 vCPU-minutes."]}}